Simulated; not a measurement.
{"formula": "Ba2CdZnAs2F2", "space_group": "P-4m2", "property": "effective masses", "method": {"name": "r²SCAN without spin–orbit coupling or phonons, as the bare bands' conductivity masses, averaged over each edge's carriers at 300 K", "program": "The DFT code and BoltzTraP2 26.3.1", "known_error": "In our tests against HSE06 with spin–orbit coupling, r²SCAN's mean masses were 8% off for the electrons of 12 semiconductors and 13% off for the holes of nine, which were mostly too light."}, "notes": ["A carrier's mass is the harmonic mean over directions.", "The distance to the next band is the least at one k-point, among the states within 0.1 eV of the edge.", "Spin–orbit coupling splits a degenerate valence top, and can make the holes' density-of-states mass lighter.", "Values are capped at 50 mₑ. A heavier mass is only rough, and the interpolation's noise can make it far too light."], "structure": {"cell": {"a": 4.337, "c": 9.582}, "sites": [["Ba", "2g", 0, 0.5, 0.342], ["Cd", "1a", 0, 0, 0], ["Zn", "1b", 0.5, 0.5, 0], ["As", "2g", 0, 0.5, 0.8336], ["F", "1c", 0.5, 0.5, 0.5], ["F", "1d", 0, 0, 0.5]], "relaxed_in": "r²SCAN", "starting_structure": "a calculated one from the Open Quantum Materials Database"}, "values": {"electron_mass_mₑ": 0.25, "electron_masses_by_direction_mₑ": {"in the ab plane": 0.17, "along c": 2.0}, "electron_density_of_states_mass_mₑ": 0.37, "effective_density_of_conduction_states_at_300_K_per_cm3": 5.6e+18, "conduction_bottom_at": "Γ", "distance_to_the_next_conduction_band_eV": 0.97, "hole_mass_mₑ": 0.53, "hole_masses_by_direction_mₑ": {"in the ab plane": 0.36, "along c": "over 50"}, "hole_density_of_states_mass_mₑ": 2.7, "effective_density_of_valence_states_at_300_K_per_cm3": 1.1e+20, "valence_top_at": "Γ", "distance_to_the_next_valence_band_eV": 0.0}, "ground_state": {"method": "r²SCAN", "program": "dft", "energy_above_hull_meV_per_atom": 18, "magnetic_order": "none"}, "notes_on_the_results": {"notes": ["Holes, whose edge lies at Γ: 0.36 mₑ in the ab plane and 85 along c, with a harmonic mean of 0.53. Their density-of-states mass, with all bands and valleys, is 2.70 mₑ. Two bands meet at the edge, to within 5 meV.", "The remaining notes are on the crystal's structure and ground state.", "At its size, the gap in r²SCAN is typically 20 to 40% too narrow, by our tests, and can be under half the real one."]}, "run_times": {"this_property": ["r²SCAN single point with band energies, 3 runs (8 atoms, 128 k-points): from 11 s (bands at 1 k-point) to 31 s (bands at 111 k-points) on 4 vCPUs (Intel Xeon), summing to 60 s.", "r²SCAN single point with band energies, 4 runs (8 atoms, 128 k-points): from 16 s (bands at 247 k-points) to 21 s (bands at 320 k-points) on 16 vCPUs (Intel Xeon), summing to 70 s.", "BoltzTraP2, band interpolation and Boltzmann transport (8 atoms, 3 bands, 619 irreducible k-points): 16 s on 4 vCPUs (Intel Xeon).", "Together these used 24 vCPU-minutes."]}}